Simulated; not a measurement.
{"formula": "SrYAuSe3", "space_group": "C2/m", "property": "spin–orbit splittings at the band edges", "method": {"name": "r²SCAN with spin–orbit coupling", "program": "dft", "known_error": "In our tests on 11 semiconductors with no atom heavier than tellurium, r²SCAN's split-off energies were typically 5% under the measured ones (in Carrier and Wei, arXiv:cond-mat/0403409), while its gaps are usually too narrow, and its spin splittings have had only one test against measurement (Sakano et al., arXiv:1205.3005)."}, "notes": ["The bands, and so the gap, were made self-consistent with spin–orbit coupling, with no atom moved.", "The crystal has an inversion, which with time reversal keeps every level twofold, so no band's spins are split.", "The ground state's gap with the coupling is from another run, whose band edges were sought in another way."], "caution": "Some of these results are doubtful; see the notes after them.", "structure": {"cell": {"a": 18.302, "b": 4.072, "c": 8.402, "beta": 101.43}, "sites": [["Sr", "4i", 0.1272, 0, 0.5777], ["Y", "4i", 0.1639, 0, 0.0924], ["Au", "4i", 0.4541, 0, 0.7843], ["Se", "2a", 0, 0, 0], ["Se", "2d", 0, 0.5, 0.5], ["Se", "4i", 0.3133, 0, 0.66], ["Se", "4i", 0.3256, 0, 0.1387]], "relaxed_in": "r²SCAN+rVV10", "starting_structure": "a calculated one from the Open Quantum Materials Database"}, "values": {"r²SCAN_gap_without_the_coupling_eV": 0.12, "r²SCAN_gap_with_the_coupling_eV": 0.07, "valence_top_at": "Γ", "conduction_bottom_at": "Γ", "valence_spin_splitting_meV": 0, "valence_spin_splitting_coefficient_α_eV_Å": 0, "conduction_spin_splitting_meV": 0, "conduction_spin_splitting_coefficient_α_eV_Å": 0}, "ground_state": {"method": "r²SCAN+rVV10", "program": "dft", "energy_above_hull_meV_per_atom": 85, "magnetic_order": "none"}, "notes_on_the_results": {"notes": ["In so narrow a gap the coupling may have inverted the bands, which this calculation doesn't check.", "Without the coupling, neither edge is a threefold level that lies clear of the other bands, so no split-off energy is given.", "The remaining notes are on the crystal's structure and ground state.", "In r²SCAN+rVV10, a gap as narrow as this crystal's is often half the real one, or less."]}, "run_times": {"this_property": ["r²SCAN single point, 2 runs (12 atoms): 5 s (36 k-points) and 13 s (144 k-points) on 4 vCPUs (AMD EPYC).", "r²SCAN single point with band energies (12 atoms, 80 k-points, bands at 156 k-points): 28 s on 16 vCPUs (Intel Xeon).", "r²SCAN single point with band energies (12 atoms, 80 k-points, bands at 13 k-points): 38 s on 4 vCPUs (Intel Xeon).", "r²SCAN+SOC single point with band energies (12 atoms, 60 k-points, with a search for the band edges over many further k-points): 36 s on 16 vCPUs (Intel Xeon).", "Together these used 21 vCPU-minutes."]}}